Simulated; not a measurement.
{"formula": "Ag4TeO5", "space_group": "C2/c", "property": "effective masses", "method": {"name": "r²SCAN without spin–orbit coupling or phonons, as the bare bands' conductivity masses, averaged over each edge's carriers at 300 K", "program": "The DFT code and BoltzTraP2 26.3.1"}, "notes": ["A carrier's mass is the harmonic mean over directions.", "The distance to the next band is the least at one k-point, among the states within 0.1 eV of the edge.", "Coordinates of k are in the reciprocal axes of the conventional cell.", "The remaining notes are on the crystal's structure and ground state.", "A crystal with this formula and space group has been made, but this one began from another, predicted structure, and needn't have the same arrangement of atoms.", "r²SCAN puts Cu's and Ag's filled d levels too high, so such a compound's gap is typically 0.8 to 1.5 eV too narrow, and can close."], "caution": "Some of these results are doubtful; see the notes after them.", "structure": {"cell": {"a": 16.05, "b": 6.24, "c": 11.339, "beta": 105.28}, "sites": [["Ag", "4c", 0.25, 0.25, 0], ["Ag", "4e", 0, 0.0794, 0.25], ["Ag", "8f", 0.0624, 0.232, 0.0284], ["Ag", "8f", 0.0914, 0.3669, 0.7539], ["Ag", "8f", 0.2017, 0.1002, 0.2306], ["Te", "8f", 0.1499, 0.2761, 0.4946], ["O", "8f", 0.0581, 0.4358, 0.3926], ["O", "8f", 0.0884, 0.1491, 0.6003], ["O", "8f", 0.124, 0.0317, 0.3886], ["O", "8f", 0.1813, 0.4819, 0.1029], ["O", "8f", 0.2607, 0.1298, 0.5934]], "relaxed_in": "r²SCAN", "starting_structure": "a calculated one from the Alexandria database"}, "values": {"electron_mass_mₑ": 0.56, "electron_masses_by_direction_mₑ": {"at 3° from the normal to the bc plane": 0.51, "along b": 0.54, "at 3° from c": 0.66}, "electron_density_of_states_mass_mₑ": 0.58, "effective_density_of_conduction_states_at_300_K_per_cm3": 1.1e+19, "conduction_bottom_at": "Γ", "distance_to_the_next_conduction_band_eV": 1.15, "hole_mass_mₑ": 6.3, "hole_masses_by_direction_mₑ": {"at 10° from c": 4.6, "along b": 5.8, "at 10° from the normal to the bc plane": 12}, "hole_density_of_states_mass_mₑ": 11, "effective_density_of_valence_states_at_300_K_per_cm3": 8.6e+20, "valence_top_at": "near k = (0, 0.39, 0)", "distance_to_the_next_valence_band_eV": 0.0}, "ground_state": {"method": "r²SCAN", "program": "dft", "energy_above_hull_meV_per_atom": 10, "magnetic_order": "none"}, "notes_on_the_results": {"notes": ["The gap of these bands, 0.24 eV, is well under HSE06's with spin–orbit coupling, 0.99, so their edges may be other states than the real ones, or have other shapes.", "The remaining notes are on the crystal's structure and ground state.", "The crystal's relaxation moved far from the starting structure.", "The ground state's band edges weren't searched for again with spin–orbit coupling, so its gap with that may be too wide."], "on_the_method": {"known_error": "We have no test on bands as narrow as its holes', whose masses depend strongly on the functional, and whose real carriers often hop as small polarons."}}, "run_times": {"this_property": ["r²SCAN single point with band energies, 6 runs (40 atoms, 50 k-points): from 14 s (bands at 1 k-point) to 1.9 min (bands at 320 k-points) on 16 vCPUs (AMD EPYC), summing to 7.3 min.", "BoltzTraP2, band interpolation and Boltzmann transport (40 atoms, 9 bands, 524 irreducible k-points): 5 s on 4 vCPUs (AMD EPYC).", "Together these used 1.9 vCPU-hours."]}}